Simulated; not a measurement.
{"material": "amorphous B₀.₉Al₀.₁O₁.₅ on 4H-SiC", "family": "amorphous insulators on GaN and silicon carbide", "design": {"channel": "4H-SiC", "host": "B", "guest": "Al", "share": 0.1, "nitrogen": 0}, "what": "one cell of amorphous B₀.₉Al₀.₁O₁.₅", "formula": "Al5B47O78", "method": "Quenched from the melt with the learned potential PET-MAD, which also gave the vibrations, and relaxed with its cell in r²SCAN (our DFT code). The gap with vibrations is from one snapshot, so its difference from the gap at rest is noisy. A gap is at Γ. It passes over one filled level for every 20 anions, and up to as many empty ones that are spread over fewer than ten atoms. The optical permittivity is from r²SCAN in VASP.", "check_against_measurements": {"summary": "Barriers for holes were compared with 18 photoemission values from three groups, mostly of simple oxides on GaN. A change of insulator within one group's values was 0.63 eV off, against 1.03 eV for predicting no change, but among the metal oxides alone it was hardly better than predicting no change. Barriers for electrons failed the same check (1.6 eV off, no better than no change), and oxynitrides, the interface's own dipole and the other properties are unchecked.", "properties": {"barrier for holes": {"bar": "missed, with an error in a change of 0.63 eV, where 0.5 was allowed and predicting no change gives 1.03", "least_change_taken_as_resolved": "0.65 eV"}}, "failed": {"barrier for electrons": "an error in a change of 1.63 eV, against a bar of 0.50 and 1.60 for predicting no change"}}, "known_limit": "Against 12 measured cases on GaN and SiC, ten of this method's conduction edges were within about 0.8 eV, as often high as low. MgO's was about 3 eV too low, and that of an oxide of Al and Ti 1.5 eV too high. So a change in the barrier for electrons between insulators was no better than predicting none.", "caveats": ["By our own rule, a cell is partly crystallised if its cations' strongest Bragg peak is over half a perfect crystal's. Glassy ones have 0.15 to 0.4 of it, and some lie between.", "The hybrid's gaps of these glasses can miss those of real films by about 2 eV either way. Silica's is 9.9 eV against a measured 8.9 (Afanas'ev and Stesmans, 2000), and MgO's barriers on GaN are 2.3 eV for holes and 0.1 for electrons, against a measured 1.2 and 2.8 (Supardan and colleagues, 2019)."], "quench_ps": 13.8, "partly_crystallised": false, "density_g_cm3": 1.678, "optical_permittivity_zz": 1.983, "gap_ev": {"r2scan": 5.966, "hse06": 7.068, "dielectric_dependent_pbe0": 10.371, "dielectric_dependent_pbe0_with_vibrations": 9.968}, "cations": {"Al": {"anions_around": 4.0, "median_bond_angstrom": 1.735}, "B": {"anions_around": 3.0, "median_bond_angstrom": 1.365}}, "largest_force_left_ev_angstrom": 0.031, "structure_from_learned_potential": {"lattice_angstrom": [[12.15, 0.0, 0.0], [0.0, 12.15, 0.0], [0.0, 0.0, 12.15]], "sites_fractional": [["O", 0.8717, 0.0495, 0.7136], ["O", 0.2266, 0.3971, 0.4941], ["O", 0.3693, 0.9748, 0.8875], ["O", 0.8869, 0.7563, 0.7193], ["B", 0.7123, 0.5035, 0.0612], ["O", 0.5301, 0.3896, 0.7252], ["O", 0.1722, 0.5215, 0.2434], ["O", 0.144, 0.0172, 0.9917], ["O", 0.6815, 0.7836, 0.0426], ["Al", 0.9495, 0.4038, 0.5644], ["B", 0.0753, 0.5228, 0.1854], ["B", 0.1423, 0.3431, 0.4372], ["B", 0.7372, 0.2134, 0.8292], ["B", 0.9683, 0.8101, 0.6698], ["B", 0.9542, 0.6405, 0.5518], ["B", 0.4775, 0.5803, 0.8966], ["O", 0.9649, 0.3393, 0.69], ["O", 0.8386, 0.2862, 0.2573], ["B", 0.3213, 0.4486, 0.4748], ["B", 0.9576, 0.9919, 0.7522], ["O", 0.0111, 0.8004, 0.0767], ["O", 0.7002, 0.9792, 0.6459], ["O", 0.705, 0.3348, 0.6528], ["O", 0.6357, 0.1885, 0.0759], ["B", 0.0653, 0.8005, 0.4879], ["B", 0.77, 0.7812, 0.107], ["O", 0.9648, 0.078, 0.4326], ["O", 0.7905, 0.1333, 0.37], ["O", 0.9858, 0.9936, 0.1059], ["O", 0.1755, 0.2735, 0.3528], ["O", 0.1404, 0.2811, 0.7602], ["Al", 0.4002, 0.3916, 0.6722], ["O", 0.8718, 0.6779, 0.4877], ["O", 0.2507, 0.6969, 0.2793], ["B", 0.2148, 0.2432, 0.6858], ["B", 0.2657, 0.2827, 0.2884], ["O", 0.3177, 0.0143, 0.2127], ["B", 0.8106, 0.5933, 0.2143], ["O", 0.5207, 0.5632, 0.4699], ["O", 0.6655, 0.3009, 0.8355], ["Al", 0.2662, 0.9138, 0.9574], ["B", 0.9013, 0.2863, 0.9306], ["O", 0.0058, 0.0134, 0.8513], ["O", 0.445, 0.3935, 0.1353], ["O", 0.4528, 0.5079, 0.9794], ["O", 0.7924, 0.1108, 0.1792], ["B", 0.9448, 0.8897, 0.0998], ["O", 0.7556, 0.6721, 0.8209], ["B", 0.3794, 0.4372, 0.2132], ["O", 0.5067, 0.0947, 0.9482], ["O", 0.6153, 0.4585, 0.0849], ["O", 0.3933, 0.6271, 0.8404], ["B", 0.0897, 0.0329, 0.0921], ["O", 0.6666, 0.8434, 0.5152], ["B", 0.4769, 0.9894, 0.9043], ["O", 0.0175, 0.8938, 0.4574], ["O", 0.2999, 0.8648, 0.0856], ["B", 0.0315, 0.3097, 0.7721], ["O", 0.6991, 0.1222, 0.7713], ["O", 0.843, 0.579, 0.3201], ["B", 0.4201, 0.6153, 0.4715], ["B", 0.2621, 0.59, 0.2468], ["O", 0.0488, 0.6158, 0.1223], ["O", 0.0218, 0.7455, 0.585], ["O", 0.3316, 0.069, 0.5212], ["O", 0.0105, 0.4361, 0.189], ["O", 0.7457, 0.5563, 0.971], ["B", 0.7201, 0.1145, 0.0999], ["B", 0.2222, 0.0909, 0.5382], ["O", 0.3266, 0.5572, 0.4462], ["O", 0.7103, 0.7029, 0.383], ["B", 0.6516, 0.7934, 0.4154], ["B", 0.1535, 0.7327, 0.3223], ["O", 0.6899, 0.0309, 0.0176], ["O", 0.0657, 0.7581, 0.2578], ["O", 0.1401, 0.0885, 0.1729], ["B", 0.7239, 0.9344, 0.5462], ["B", 0.8082, 0.7683, 0.8022], ["O", 0.8344, 0.2079, 0.8803], ["B", 0.5264, 0.4526, 0.4898], ["B", 0.5976, 0.1095, 0.0037], ["B", 0.8074, 0.6518, 0.4], ["O", 0.8149, 0.407, 0.512], ["O", 0.5821, 0.6101, 0.869], ["O", 0.5774, 0.8281, 0.3399], ["O", 0.362, 0.5495, 0.2157], ["B", 0.8094, 0.1829, 0.2701], ["O", 0.8057, 0.975, 0.4811], ["O", 0.0384, 0.352, 0.4655], ["O", 0.7916, 0.4976, 0.1506], ["B", 0.5051, 0.455, 0.0618], ["B", 0.3706, 0.9648, 0.5005], ["O", 0.9869, 0.5452, 0.585], ["B", 0.364, 0.6237, 0.7307], ["B", 0.0443, 0.723, 0.1509], ["O", 0.3188, 0.28, 0.6866], ["O", 0.9975, 0.3134, 0.8814], ["O", 0.1438, 0.7435, 0.4346], ["B", 0.6286, 0.3418, 0.7359], ["O", 0.3406, 0.8846, 0.5747], ["B", 0.3441, 0.91, 0.177], ["O", 0.4231, 0.3994, 0.5145], ["O", 0.7884, 0.8644, 0.8537], ["O", 0.157, 0.8782, 0.8674], ["O", 0.0057, 0.9119, 0.6854], ["O", 0.3425, 0.724, 0.681], ["O", 0.4235, 0.8571, 0.2363], ["O", 0.4153, 0.7236, 0.4966], ["O", 0.802, 0.6936, 0.1697], ["B", 0.0447, 0.0043, 0.4567], ["Al", 0.8882, 0.3745, 0.1591], ["Al", 0.6818, 0.893, 0.9481], ["O", 0.8712, 0.3244, 0.0297], ["B", 0.4767, 0.8778, 0.3332], ["O", 0.3334, 0.3743, 0.2952], ["O", 0.1794, 0.1622, 0.612], ["O", 0.6198, 0.3966, 0.4883], ["O", 0.1515, 0.0295, 0.4734], ["O", 0.2934, 0.202, 0.2168], ["O", 0.8346, 0.8759, 0.1111], ["O", 0.5549, 0.913, 0.8901], ["O", 0.438, 0.9465, 0.4133], ["B", 0.6908, 0.6136, 0.8898], ["B", 0.0956, 0.9643, 0.8957], ["O", 0.3539, 0.5273, 0.6777], ["B", 0.365, 0.7752, 0.5845], ["B", 0.2497, 0.1008, 0.1998], ["B", 0.8526, 0.0623, 0.429], ["B", 0.7161, 0.3809, 0.5501], ["B", 0.7588, 0.0497, 0.7114]]}, "structure_after_r2scan": {"lattice_angstrom": [[12.262, 0.253, 0.141], [0.253, 12.402, -0.415], [0.141, -0.415, 12.325]], "sites_fractional": [["O", 0.9025, 0.031, 0.7861], ["O", 0.2232, 0.4086, 0.476], ["O", 0.374, 0.981, 0.9144], ["O", 0.8585, 0.7314, 0.7187], ["B", 0.7101, 0.5275, 0.0445], ["O", 0.5165, 0.3643, 0.7096], ["O", 0.1694, 0.5129, 0.2148], ["O", 0.1652, 0.9669, 0.0266], ["O", 0.6906, 0.8252, 0.067], ["Al", 0.9421, 0.4, 0.5352], ["B", 0.0728, 0.5241, 0.162], ["B", 0.1505, 0.3413, 0.4216], ["B", 0.7528, 0.2217, 0.7951], ["B", 0.9419, 0.7841, 0.6786], ["B", 0.9118, 0.6363, 0.5331], ["B", 0.4656, 0.5577, 0.8979], ["O", 0.9586, 0.3596, 0.6649], ["O", 0.8307, 0.3145, 0.2211], ["B", 0.3219, 0.4486, 0.4674], ["B", 0.9695, 0.9454, 0.8036], ["O", 0.016, 0.8022, 0.0847], ["O", 0.8239, 0.9791, 0.6185], ["O", 0.7045, 0.3569, 0.6493], ["O", 0.641, 0.2083, 0.0615], ["B", 0.0324, 0.7935, 0.4906], ["B", 0.7797, 0.8134, 0.125], ["O", 0.9754, 0.0783, 0.445], ["O", 0.8575, 0.1715, 0.3354], ["O", 0.0158, 0.9866, 0.1547], ["O", 0.1959, 0.2662, 0.3425], ["O", 0.1312, 0.3244, 0.7455], ["Al", 0.3909, 0.3802, 0.6577], ["O", 0.8189, 0.6765, 0.4917], ["O", 0.2334, 0.6811, 0.2873], ["B", 0.1981, 0.2585, 0.6788], ["B", 0.2859, 0.2728, 0.2783], ["O", 0.3715, 0.0015, 0.1886], ["B", 0.7934, 0.6218, 0.2084], ["O", 0.526, 0.5413, 0.4795], ["O", 0.657, 0.2832, 0.8095], ["Al", 0.2978, 0.8886, 0.9732], ["B", 0.8892, 0.3317, 0.9018], ["O", 0.02, 0.9466, 0.9015], ["O", 0.47, 0.3973, 0.1384], ["O", 0.4476, 0.5029, 0.9889], ["O", 0.8008, 0.1325, 0.1569], ["B", 0.9605, 0.896, 0.1263], ["O", 0.701, 0.6911, 0.8113], ["B", 0.3871, 0.4337, 0.2071], ["O", 0.5116, 0.1054, 0.9462], ["O", 0.6251, 0.4667, 0.0624], ["O", 0.3777, 0.5967, 0.847], ["B", 0.1211, 0.0061, 0.1275], ["O", 0.7097, 0.8827, 0.5053], ["B", 0.4809, 0.997, 0.9181], ["O", 0.9887, 0.8904, 0.4705], ["O", 0.35, 0.8334, 0.087], ["B", 0.0207, 0.3501, 0.7511], ["O", 0.7496, 0.1298, 0.7248], ["O", 0.7973, 0.5985, 0.3139], ["B", 0.4287, 0.6014, 0.4827], ["B", 0.2531, 0.5797, 0.2385], ["O", 0.0528, 0.6173, 0.106], ["O", 0.9794, 0.7362, 0.5742], ["O", 0.3033, 0.044, 0.5674], ["O", 0.0006, 0.4481, 0.1643], ["O", 0.7299, 0.592, 0.9637], ["B", 0.7261, 0.1361, 0.0833], ["B", 0.1959, 0.0753, 0.5765], ["O", 0.336, 0.5536, 0.4468], ["O", 0.6704, 0.7333, 0.3857], ["B", 0.6408, 0.8337, 0.4341], ["B", 0.1341, 0.7215, 0.3255], ["O", 0.6983, 0.0488, 0.0039], ["O", 0.0509, 0.7465, 0.2592], ["O", 0.1837, 0.0628, 0.1965], ["B", 0.7718, 0.9694, 0.5211], ["B", 0.7827, 0.7616, 0.8018], ["O", 0.8446, 0.2431, 0.8475], ["B", 0.5244, 0.4318, 0.4866], ["B", 0.6035, 0.1256, 0.9941], ["B", 0.7617, 0.6695, 0.3988], ["O", 0.8086, 0.3813, 0.4909], ["O", 0.568, 0.574, 0.8572], ["O", 0.544, 0.883, 0.4151], ["O", 0.3573, 0.5422, 0.2148], ["B", 0.8294, 0.2109, 0.2401], ["O", 0.7856, 0.0382, 0.4404], ["O", 0.0453, 0.3459, 0.4466], ["O", 0.7856, 0.532, 0.1333], ["B", 0.5146, 0.4568, 0.0602], ["B", 0.3371, 0.94, 0.5325], ["O", 0.9563, 0.5431, 0.544], ["B", 0.3614, 0.6058, 0.7371], ["B", 0.0422, 0.7196, 0.1482], ["O", 0.3037, 0.279, 0.6649], ["O", 0.9789, 0.3724, 0.8567], ["O", 0.1144, 0.7374, 0.4359], ["B", 0.6212, 0.3353, 0.7206], ["O", 0.3463, 0.8666, 0.6097], ["B", 0.3836, 0.8889, 0.1768], ["O", 0.4178, 0.3885, 0.5024], ["O", 0.7871, 0.8557, 0.8612], ["O", 0.1935, 0.8375, 0.8896], ["O", 0.997, 0.8653, 0.7228], ["O", 0.3535, 0.7091, 0.7024], ["O", 0.438, 0.841, 0.2581], ["O", 0.4255, 0.7069, 0.5192], ["O", 0.8051, 0.7223, 0.1785], ["B", 0.0297, 0.9933, 0.484], ["Al", 0.875, 0.4035, 0.1323], ["Al", 0.6866, 0.9048, 0.9568], ["O", 0.8475, 0.3688, 0.9998], ["B", 0.446, 0.8769, 0.3646], ["O", 0.3384, 0.3691, 0.278], ["O", 0.1534, 0.1674, 0.6275], ["O", 0.6135, 0.3675, 0.4833], ["O", 0.1261, 0.9986, 0.5339], ["O", 0.328, 0.185, 0.2165], ["O", 0.8506, 0.8978, 0.1373], ["O", 0.5592, 0.9179, 0.904], ["O", 0.3552, 0.9148, 0.4233], ["B", 0.6646, 0.6183, 0.8783], ["B", 0.1185, 0.9089, 0.9324], ["O", 0.3506, 0.5168, 0.6712], ["B", 0.3736, 0.7586, 0.6094], ["B", 0.2939, 0.0822, 0.1999], ["B", 0.8722, 0.0948, 0.4059], ["B", 0.7128, 0.3706, 0.5397], ["B", 0.8262, 0.0479, 0.7089]]}, "run_times": ["r²SCAN and HSE06 on the channel's crystal in our DFT code (8 atoms): 8 s on 16 vCPUs (Intel Xeon).", "melt, quench and vibrations of the glass with PET-MAD, 6 runs (130 atoms): 1,109 to 1,446 s each on 4 vCPUs (Intel Xeon).", "r²SCAN relaxation of the glass in our DFT code, 6 runs (130 atoms): 233 to 2,054 s each on 16 vCPUs (AMD EPYC, Intel Xeon).", "levels of the glass in our DFT code, once with HSE06 and twice with dielectric-dependent PBE0, 6 runs (130 atoms): 219 to 491 s each on 16 vCPUs (AMD EPYC, Intel Xeon).", "melt and quench of the insulator on the channel with PET-MAD, 10 runs (305 atoms): 777 to 4,238 s each on 16 vCPUs (AMD EPYC, Intel Xeon).", "r²SCAN relaxation of the stack in our DFT code, 10 runs (401 atoms): 244 to 392 s each on 16 vCPUs (AMD EPYC, Intel Xeon)."]}